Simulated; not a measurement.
{"formula": "CsHIF", "space_group": "Cm", "property": "spin–orbit splittings at the band edges", "method": {"name": "r²SCAN with spin–orbit coupling", "program": "dft", "known_error": "In our tests on 11 semiconductors with no atom heavier than tellurium, r²SCAN's split-off energies were typically 5% under the measured ones (in Carrier and Wei, arXiv:cond-mat/0403409), while its gaps are usually too narrow, and its spin splittings have had only one test against measurement (Sakano et al., arXiv:1205.3005)."}, "notes": ["The bands, and so the gap, were made self-consistent with spin–orbit coupling, with no atom moved.", "The remaining notes are on the crystal's structure and ground state.", "The gap of a halide in r²SCAN+rVV10 is typically 25 to 35% too narrow, by our tests.", "With spin–orbit coupling a gap in r²SCAN+rVV10 is usually too narrow, so it needn't be nearer the real one than the gap without."], "caution": "Some of these results are doubtful; see the notes after them.", "values": {"r²SCAN_gap_without_the_coupling_eV": 4.85, "r²SCAN_gap_with_the_coupling_eV": 4.59, "valence_top_at": "Γ", "conduction_bottom_at": "Γ", "valence_spin_splitting_meV": 0, "valence_spin_splitting_coefficient_α_eV_Å": "under 0.05", "conduction_spin_splitting_meV": 0, "conduction_spin_splitting_coefficient_α_eV_Å": 0.06}, "structure": {"cell": {"a": 8.419, "b": 5.62, "c": 5.076, "beta": 90.26}, "sites": [["Cs", "2a", 0, 0, 0], ["H", "2a", 0.4226, 0, 0.2653], ["I", "2a", 0.6445, 0, 0.5206], ["F", "2a", 0.3477, 0, 0.1202]], "relaxed_in": "r²SCAN+rVV10", "starting_structure": "a calculated one from the Alexandria database"}, "ground_state": {"method": "r²SCAN+rVV10", "program": "dft", "energy_above_hull_meV_per_atom": 5, "magnetic_order": "none"}, "notes_on_the_results": {"notes": ["Without the coupling, the valence edge at Γ has three levels within 356 meV. With it, the second pair of levels there lies 207 meV lower than the first, and the third 1.10 eV lower. The closest fit to one threefold level has a split-off energy of 965 meV. That doesn't count as a value, since levels so far apart may be unrelated, and fit by chance.", "Without the coupling, the conduction edge isn't a threefold level that lies clear of the other bands, so it gets no split-off energy.", "Spins at the valence edge: the band's two branches lie within 1 meV of each other. Near Γ they have no splitting that is linear in k, or one with a coefficient under 0.05 eV Å. The fit gives about 0.043, which is too small to be resolved here.", "Spins at the conduction edge: the band's two branches lie within 1 meV of each other. Near Γ they part by 2αk, with a linear coefficient α of 0.06 eV Å roughly across [1 0 2] and next to nothing along it. The spins circle round the point at right angles to k, in Rashba's pattern. Their component along any one axis makes up at most 56% of their squared length, with each direction of k weighted by its splitting squared. Rashba's pattern makes up 99% of the spins' squared length, with the same weights."]}, "run_times": {"this_property": ["r²SCAN single point, 2 runs (4 atoms): 5 s (72 k-points) and 24 s (360 k-points) on 4 vCPUs (Intel Xeon).", "r²SCAN single point with band energies, 2 runs (4 atoms, 72 k-points): 6 s (bands at 5 k-points) and 29 s (bands at 149 k-points) on 4 vCPUs (Intel Xeon).", "r²SCAN+SOC single point with band energies (4 atoms, 72 k-points, with a search for the band edges over many further k-points): 13 s on 16 vCPUs (Intel Xeon).", "Together these used 7.7 vCPU-minutes."]}}